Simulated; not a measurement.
{"formula": "AgIn(SeO4)2", "space_group": "R-3", "property": "band gap under pressure", "method": {"name": "r²SCAN, from cells of slightly less and more volume with the shape and atoms relaxed, at 0 K", "program": "dft", "known_error": "In our tests of r²SCAN on nine mostly stiff crystals without moments, the gap's dE/d ln V was on average 1.0 eV from the measured one and its dE/dP 7 meV per GPa, though a soft crystal's error per GPa can be many times that."}, "notes": ["The remaining notes are on the crystal's structure and ground state.", "r²SCAN puts Cu's and Ag's filled d levels too high, so such a compound's gap is typically 0.8 to 1.5 eV too narrow, and can close."], "caution": "Some of these results are doubtful; see the notes after them.", "structure": {"cell": {"a": 5.011, "c": 22.029}, "sites": [["Ag", "3a", 0, 0, 0], ["In", "3b", 0, 0, 0.5], ["Se", "6c", 0, 0, 0.2508], ["O", "6c", 0, 0, 0.3241], ["O", "18f", -0.001, 0.3107, 0.225]], "relaxed_in": "r²SCAN", "starting_structure": "a calculated one from the Alexandria database"}, "values": {"gap_slope_with_pressure_meV_per_GPa": -15.5, "gap_slope_with_log_volume_eV": 0.62, "least_direct_gap_slope_with_log_volume_eV": 0.6, "hydrostatic_bulk_modulus_GPa": 40.1}, "ground_state": {"method": "r²SCAN", "program": "dft", "energy_above_hull_meV_per_atom": 27, "band_gap_eV": 2.43, "magnetic_order": "none"}, "notes_on_the_results": {"notes": ["With 2% less and more volume (steps of 0.02 in ln V), and the shape and atoms relaxed, the pressure changes by +0.88 and −0.73 GPa, which is a bulk modulus of 40.1 GPa. Each 1% of volume changes a by 0.17% and c by 0.67%.", "The r²SCAN gap changes by −10 meV when squeezed and by +15 meV when stretched, so dE/d ln V is 0.62 eV and dE/dP is −15.5 meV per GPa.", "The least direct gap changes by −10 meV when squeezed and by +14 meV when stretched, so its dE/d ln V is 0.60 eV and its dE/dP is −15.0 meV per GPa.", "A slope of under 1 eV in the volume is within the method's error, so even its sign is unsure."]}, "run_times": {"this_property": ["r²SCAN relaxation in a fixed cell, 5 runs (12 atoms, 256 k-points): from 4 s (1 step) to 11 s (5 steps) on 16 vCPUs (AMD EPYC), summing to 43 s.", "r²SCAN single point with band energies, 3 runs (12 atoms): from 9 s (64 k-points, bands at 32 k-points) to 13 s (81 k-points, bands at 50 k-points) on 4 vCPUs (AMD EPYC), summing to 31 s.", "Together these used 14 vCPU-minutes."]}}